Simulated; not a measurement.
{"formula": "Cs3LaCl6", "space_group": "C2/c", "property": "orbital make-up of the electronic states", "method": {"name": "r²SCAN+rVV10, with Löwdin's projections of the states", "program": "our DFT code", "known_error": "In our tests on 61 crystals, our DFT code and VASP agreed within 0.05 eV on a centre and 1 point on a share nine times in ten, but another choice of orbitals often changes a share by 10 to 60% of itself, and typically moves a centre by 0.1 eV, or by 0.3 for an early metal's d and 0.7 for a metal's p."}, "notes": ["Our DFT code projects the states on free atoms' orbitals, made orthogonal by Löwdin's method, and our own script averages over energy, so counts and shares are approximate.", "A shell's centre is the mean energy of the middle 80% of its filled states, over all its element's atoms, and its marks are the means around their 10% and 90% points. Its count includes its share of the bonds, so a formally empty shell has one too.", "Energies are from the valence-band top, and states are counted down to −12 eV, or −17 for Cs 5p, La 5d and Cl 3p. A shell may have gaps between its marks, so its centre is a mean and needn't be a level. Weight in a distant band can pull a mark far out, and the centre too.", "The shares of the highest filled and the lowest empty state are means over any states that are degenerate with them. Those within 0.3 eV can differ, since a flatter band nearby can outweigh that state.", "The rest of the states lies in shells that aren't named, such as most elements' outer s, or in no orbital, as between the atoms. Most metals' empty p shells aren't projected on, so their neighbours' counts and shares take in part of that weight.", "The empty d shell of Cs isn't projected on, so the other atoms' shares take in part of that weight.", "The d shell of La is wide enough to take in part of the neighbours' states, so its weight in the filled states can be too high.", "The f shell of La is empty in the free atom, so its count is mixed in from other states, and its weight in the filled states depends much on the projection.", "r²SCAN puts the empty f levels of La too low, so their share of the lowest empty states can be too high.", "These states are calculated without spin–orbit coupling, which would split Cs 5p.", "The remaining notes are on the crystal's structure and ground state.", "The gap of a halide in r²SCAN+rVV10 is typically 25 to 35% too narrow, by our tests."], "values": {"filled_shells": {"Cs 5p": {"electrons_per_atom": 6.0, "centre_eV": -5.88, "lower_mark_eV": -6.0, "upper_mark_eV": -5.6}, "La 5d": {"electrons_per_atom": 1.6, "centre_eV": null, "lower_mark_eV": null, "upper_mark_eV": -1.0}, "La 4f": {"electrons_per_atom": 0.2, "centre_eV": -0.54, "lower_mark_eV": -0.9, "upper_mark_eV": -0.2}, "Cl 3p": {"electrons_per_atom": 5.6, "centre_eV": -0.82, "lower_mark_eV": -1.5, "upper_mark_eV": -0.3}}, "shares_within_0.3_eV_of_the_valence_band_top_percent": {"Cl 3p": 97, "La 4f": 1, "the rest": 2}, "shares_within_0.3_eV_of_the_conduction_band_bottom_percent": {"La 4f": 96, "Cl 3p": 1, "the rest": 2}, "shares_of_the_highest_filled_state_percent": {"Cl 3p": 97, "the rest": 2}, "shares_of_the_lowest_empty_state_percent": {"La 4f": 97, "the rest": 3}}, "structure": {"cell": {"a": 27.244, "b": 8.221, "c": 13.04, "beta": 99.11}, "sites": [["Cs", "8f", 0.0494, 0.2074, 0.9227], ["Cs", "8f", 0.1552, 0.1863, 0.6445], ["Cs", "8f", 0.1597, 0.3208, 0.2966], ["La", "4c", 0.25, 0.25, 0], ["La", "4e", 0, 0.2966, 0.25], ["Cl", "8f", 0.0575, 0.2584, 0.442], ["Cl", "8f", 0.0598, 0.0564, 0.1807], ["Cl", "8f", 0.0593, 0.4486, 0.6992], ["Cl", "8f", 0.1728, 0.0411, 0.9179], ["Cl", "8f", 0.171, 0.4498, 0.0303], ["Cl", "8f", 0.2494, 0.1077, 0.1946]], "relaxed_in": "r²SCAN+rVV10", "starting_structure": "a calculated one from the Materials Project"}, "ground_state": {"method": "r²SCAN+rVV10", "program": "our DFT code", "energy_above_hull_meV_per_atom": 18, "magnetic_order": "none"}, "notes_on_the_results": {"notes": ["Part of La 5d lies far down, among the s bands, which pull its lower mark down to −13.1 eV, and can pull its centre too, which comes out at −2.96 eV, so neither is given as a value.", "The highest energy at which Cs 5p holds most of the states is −5.64 eV, and the next band begins 3.85 eV above that."]}, "run_times": {"this_property": ["Our DFT code, r²SCAN+rVV10 single point with density of states (40 atoms, 48 k-points, 245-point k-mesh for the density of states): 5.7 min on 16 vCPUs (AMD EPYC)."]}}